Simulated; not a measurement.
{"formula": "Au2B2SeS3", "space_group": "C2", "property": "relaxed structure and formation energy", "method": {"name": "r²SCAN", "program": "dft", "known_error": "On compounds other than oxides and halides in our tests, it missed measured formation enthalpies by 0.06 eV per atom and volumes by 1.6% on average. Its competing phases and elements may have used any of our builds. Put on one zero, their energies agreed within 0.13 meV per atom in nine of ten, but about one magnetic run in fifty ended in another state."}, "notes": ["DFT took every step of the relaxation. No distortion of lower symmetry was looked for, except any that an order of spins or orbitals brings, so the crystal may be unstable against one.", "The values with spin–orbit coupling rest on a further run, with no atom moved. All the others leave it out.", "The hull is built from a list of measured and predicted phases of these elements, in the same method. Most of those were relaxed by a learned potential and then loosely by DFT, which in a few left the potential's cell as it was.", "In our tests the cohesive energies of 22 transition metals missed by 0.4 eV per atom on average, and a compound carries its elements' errors in proportion.", "A label such as S1 counts that element's sites, in the structure's order.", "Our list of phases has no other structure of this formula, so none was compared.", "The gap in r²SCAN is typically 20 to 30% too narrow, by our tests.", "With spin–orbit coupling a gap in r²SCAN is usually too narrow, so it needn't be nearer the real one than the gap without."], "caution": "Some of these results are doubtful; see the notes after them.", "values": {"formation_energy_eV_per_atom": -0.094, "energy_above_hull_meV_per_atom": 252, "cohesive_energy_eV_per_atom": 3.92, "band_gap_eV": 1.7, "gap_is_direct": false, "least_direct_gap_eV": 1.89, "density_g_per_cm3": 7.33, "volume_Å3_per_atom": 16.73, "magnetic_order": "none", "formation_energy_with_spin_orbit_eV_per_atom": -0.084, "band_gap_with_spin_orbit_eV": 1.55, "least_direct_gap_with_spin_orbit_eV": 1.79, "dimensions_of_bonding": 3, "is_polar": true, "nearest_neighbours_Å": {"B–S": 1.93, "B–Se": 2.12, "Au–S": 2.42}, "neighbours": {"Au": "3 S (1 at 2.42, 1 at 2.47 and 1 at 2.81 Å), 1 Se at 2.59 Å and 1 Au at 2.96 Å [AuS₃Se, with angles of 83 to 126°]", "B": "3 S (1 at 1.93, 1 at 1.95 and 1 at 1.99 Å) and 1 Se at 2.12 Å", "Se": "2 B at 2.12 Å (121° apart) and 2 Au at 2.59 Å", "S1": "2 B at 1.99 Å (131° apart) and 2 Au at 2.47 Å", "S2": "2 B at 1.93 and 1.95 Å (123° apart) and 2 Au at 2.42 and 2.81 Å"}, "lowest_mixture_of_other_formulas": [{"formula": "B2S3", "space_group": "Cm", "share_of_atoms": 0.625, "formation_energy_eV_per_atom": -0.5, "structure_is_from": "our own calculations"}, {"formula": "AuSe", "space_group": "C2/m", "share_of_atoms": 0.25, "formation_energy_eV_per_atom": -0.132, "structure_is_from": "the Materials Project"}, {"formula": "Au", "share_of_atoms": 0.125}], "energy_above_that_mixture_meV_per_atom": 252, "lower_form_from_a_second_start": {"space_group": "C2", "cell": {"a": 10.115, "b": 5.38, "c": 5.613, "beta": 119.28}, "sites": [["Au", "4c", 0.1288, 0, 0.925], ["B", "4c", 0.1309, 0.4177, 0.3905], ["Se", "2a", 0, 0.5911, 0], ["S", "2b", 0, 0.2367, 0.5], ["S", "4c", 0.2731, 0.1902, 0.3639]]}}, "structure": {"cell": {"a": 10.581, "b": 5.369, "c": 5.576, "beta": 122.32}, "sites": [["Au", "4c", 0.1214, 0, 0.8038], ["B", "4c", 0.1324, 0.5211, 0.3888], ["Se", "2a", 0, 0.7155, 0], ["S", "2b", 0, 0.3689, 0.5], ["S", "4c", 0.2295, 0.2528, 0.3184]], "relaxed_in": "r²SCAN", "before_relaxation": {"source": "a guess, made by putting other elements into a known structure and scaling its cell", "space_group": "C2", "cell": {"a": 11.034, "b": 5.284, "c": 5.323, "beta": 118.14}, "sites": [["Au", "4c", 0.1295, 0, 0.8701], ["B", "4c", 0.128, 0.4832, 0.3853], ["Se", "2a", 0, 0.7078, 0], ["S", "2b", 0, 0.2733, 0.5], ["S", "4c", 0.2497, 0.237, 0.2884]]}}, "notes_on_the_results": {"notes": ["The crystal's relaxation moved far from the starting structure.", "Through its 1 Se and 3 S, Au shares corners with 4 Au (Au–S/Se–Au 74 to 108°) and 8 B. Through its 1 Se and 3 S, B shares corners with 8 Au and 4 B (B–S/Se–B 121 to 131°).", "Started from a learned potential's guess instead, DFT relaxes the crystal into another form, with space group C2 and 16.65 Å³ per atom, which is 5 meV per atom lower, and which the energy above the hull doesn't count.", "Neighbours in that form: Au has 3 S (1 at 2.39, 1 at 2.44 and 1 at 2.82 Å), 1 Se at 2.69 Å and 1 Au at 3.10 Å [AuS₃Se, with angles of 85 to 129°]. B has 3 S (1 at 1.92, 1 at 1.95 and 1 at 1.97 Å) and 1 Se at 2.14 Å. Se has 2 B at 2.14 Å (128° apart) and 2 Au at 2.69 Å. S1 has 2 B at 1.97 Å (121° apart) and 2 Au at 2.44 Å. S2 has 2 B at 1.92 and 1.95 Å (124° apart) and 2 Au at 2.39 and 2.82 Å.", "The other values and the later notes are of the crystal, and not of that form.", "The formation energy is relative to fcc Au, α-rhombohedral B, trigonal Se and orthorhombic S₈.", "No moments survive from a start with parallel spins.", "The band gap is indirect, from a point near k = (0.77, 0, −0.34) to Γ. The least direct gap lies at Γ. Here k is in the reciprocal axes of the conventional cell."]}, "run_times": {"relaxation_and_ground_state": ["The learned potential PET-MAD, first guess at the structure, which DFT may not use (8 atoms): 15 s on 4 vCPUs (AMD EPYC).", "r²SCAN single point, 5 runs (8 atoms): from 8 s (48 k-points) to 18 s (300 k-points) on 4 vCPUs (AMD EPYC), summing to 73 s.", "r²SCAN relaxation, 4 runs (8 atoms, 72 k-points): from 9 s (2 steps) to 18 s (9 steps) on 4 vCPUs (AMD EPYC), summing to 51 s.", "r²SCAN single point with band energies, 3 runs (8 atoms, 72 k-points): from 9 s (bands at 24 k-points) to 36 s (bands at 142 k-points) on 4 vCPUs (AMD EPYC), summing to 55 s.", "r²SCAN+SOC single point with band energies (8 atoms, 48 k-points, bands at 10 k-points): 17 s on 4 vCPUs (AMD EPYC).", "r²SCAN+SOC single point with band energies (8 atoms, 48 k-points, with a search for the band edges over many further k-points): 13 s on 16 vCPUs (AMD EPYC).", "Together these used 18 vCPU-minutes."]}}